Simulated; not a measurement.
{"formula": "LiIrF5", "space_group": "C2/c", "property": "altermagnetism and spin splitting", "method": {"name": "r²SCAN", "program": "dft", "known_error": "Its classing of a given order agreed with a second analysis for all 137 antiferromagnets in our tests, so it is as sure as the calculated order and structure."}, "notes": ["These values belong to the calculated collinear order, which may well not be the real one, and another order would have others.", "The values leave out spin–orbit coupling.", "The remaining notes are on the crystal's structure and ground state.", "The magnetic orders were compared without spin–orbit coupling, which is strong on Ir, and can change which is lowest.", "r²SCAN can choose the wrong magnetic order, or give one to a crystal that really has none."], "caution": "Some of these results are doubtful; see the notes after them.", "values": {"is_altermagnet": false, "largest_spin_moment_within_a_sphere_μB": 0.5, "best_other_order_less_best_altermagnet_meV_per_magnetic_atom": -0.5}, "structure": {"cell": {"a": 8.262, "b": 6.572, "c": 7.43, "beta": 116.47}, "sites": [["Li", "4e", 0, 0.4688, 0.25], ["Ir", "4a", 0, 0, 0], ["F", "4e", 0, 0.8871, 0.25], ["F", "8f", 0.0354, 0.2809, 0.4574], ["F", "8f", 0.2449, 0.4556, 0.8582]], "relaxed_in": "r²SCAN", "starting_structure": "a calculated one from the Alexandria database"}, "ground_state": {"method": "r²SCAN", "program": "dft", "energy_above_hull_meV_per_atom": 18, "magnetic_order": "antiferromagnetic"}, "notes_on_the_results": {"notes": ["In the calculated order, spins are opposed in all of the Ir–Ir pairs at 3.72 Å and in half at 5.28 Å. The real crystal's pattern can be another.", "It isn't an altermagnet, since a translation takes one spin's atoms to the other's, which makes the two spins' bands the same at every k-point. Of the orders that were searched, the best altermagnet lies within 1 meV per Ir of it, which is too close to rank. That compares the best order of each sort on the structure and k-points of the search's rougher runs, and so leaves out what each gains by relaxing. The two oppose about the same shares of the near pairs of spins, so a list of orders by those shares may show them as one.", "The remaining notes are on the crystal's structure and ground state.", "Without a U, the gap in r²SCAN of a compound with moments on an open d shell can be several times too narrow."]}}